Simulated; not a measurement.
{"formula": "Hf2TiNi4As4", "space_group": "Pm", "property": "band gap", "method": {"name": "HSE06, without phonons or spin–orbit coupling, but for the values that name the coupling", "program": "dft", "known_error": "In our tests HSE06 closed several narrow gaps, of up to 0.3 eV, and an optical one of 0.75 eV. A zero can also be false where the real crystal has a lower symmetry."}, "structure": {"cell": {"a": 6.316, "b": 3.763, "c": 7.126, "beta": 89.9}, "sites": [["Hf", "1a", 0, 0, 0], ["Hf", "1b", 0.4595, 0.5, 0.4915], ["Ti", "1a", 0.5116, 0, 0.8658], ["Ni", "1a", 0.1266, 0, 0.626], ["Ni", "1a", 0.5984, 0, 0.2383], ["Ni", "1b", 0.3424, 0.5, 0.121], ["Ni", "1b", 0.8348, 0.5, 0.7393], ["As", "1a", 0.215, 0, 0.3071], ["As", "1a", 0.7544, 0, 0.5542], ["As", "1b", 0.224, 0.5, 0.8062], ["As", "1b", 0.7155, 0.5, 0.0689]], "relaxed_in": "r²SCAN", "starting_structure": "a calculated one from the Open Quantum Materials Database"}, "values": {"band_gap_eV": 0.0, "band_gap_with_spin_orbit_eV": 0.0}, "ground_state": {"method": "r²SCAN", "program": "dft", "energy_above_hull_meV_per_atom": 13, "band_gap_eV": 0.0, "band_gap_with_spin_orbit_eV": 0.0, "magnetic_order": "none"}, "notes_on_the_results": {"notes": ["The valence and conduction bands overlap, by at least 0.51 eV.", "When HSE06 is made self-consistent with spin–orbit coupling, any gap is still under 0.05 eV.", "The remaining notes are on the crystal's structure and ground state.", "The crystal lies 13 meV per atom above another structure of this formula, one from OQMD in space group Pm too but with its atoms arranged differently."]}, "run_times": {"this_property": ["HSE06 single point with band energies (11 atoms, 105 k-points, bands at 18 k-points): 53 s on 16 vCPUs (AMD EPYC).", "HSE06+SOC single point with band energies (11 atoms, 105 k-points, bands at 3 k-points): 4.7 min on 32 vCPUs (AMD EPYC).", "Together these used 2.7 vCPU-hours."]}}